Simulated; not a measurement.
{"formula": "SnGe3Cl8", "space_group": "P1", "property": "orbital make-up of the electronic states", "method": {"name": "r²SCAN+rVV10, with Löwdin's projections of the states", "program": "our DFT code", "known_error": "In our tests on 61 crystals, our DFT code and VASP agreed within 0.05 eV on a centre and 1 point on a share nine times in ten, but another choice of orbitals often changes a share by 10 to 60% of itself, and typically moves a centre by 0.1 eV, or by 0.3 for an early metal's d and 0.7 for a metal's p."}, "notes": ["Our DFT code projects the states on free atoms' orbitals, made orthogonal by Löwdin's method, and our own script averages over energy, so counts and shares are approximate.", "A shell's centre is the mean energy of the middle 80% of its filled states, over all its element's atoms, and its marks are the means around their 10% and 90% points. Its count includes its share of the bonds, so a formally empty shell has one too.", "Energies are from the valence-band top, and states are counted down to −17 eV. A shell may have gaps between its marks, so its centre is a mean and needn't be a level. Weight in a distant band can pull a mark far out, and the centre too.", "The shares of the highest filled and the lowest empty state are means over any states that are degenerate with them. Those within 0.3 eV can differ, since a flatter band nearby can outweigh that state.", "The rest of the states lies in shells that aren't named, such as most elements' outer s, or in no orbital, as between the atoms.", "These states are calculated without spin–orbit coupling, which would split Sn 5p.", "The remaining notes are on the crystal's structure and ground state.", "The gap of a halide in r²SCAN+rVV10 is typically 25 to 35% too narrow, by our tests."], "caution": "The crystal's structure or ground state is in some doubt; see the notes after the results.", "structure": {"cell": {"a": 5.571, "b": 8.42, "c": 10.413, "alpha": 116, "beta": 109.23, "gamma": 99.52}, "sites": [["Sn", "1a", 0, 0, 0], ["Ge", "1a", 0.0113, 0.1222, 0.5486], ["Ge", "1a", 0.3403, 0.6025, 0.9671], ["Ge", "1a", 0.3751, 0.775, 0.531], ["Cl", "1a", -0.0598, 0.0802, 0.3041], ["Cl", "1a", 0.1943, 0.3067, 0.9242], ["Cl", "1a", 0.1855, 0.4614, 0.6729], ["Cl", "1a", 0.4548, 0.711, 0.3154], ["Cl", "1a", 0.4792, 0.1139, 0.6247], ["Cl", "1a", 0.5066, 0.9533, 0.9146], ["Cl", "1a", 0.8328, 0.8158, 0.6785], ["Cl", "1a", 0.9126, 0.6471, -0.0556]], "relaxed_in": "r²SCAN+rVV10", "starting_structure": "a calculated one from the Alexandria database"}, "values": {"filled_shells": {"Sn 5s": {"electrons_per_atom": 1.9, "centre_eV": -4.58, "lower_mark_eV": -8.4, "upper_mark_eV": -0.6}, "Sn 5p": {"electrons_per_atom": 1.4, "centre_eV": null, "lower_mark_eV": null, "upper_mark_eV": -1.0}, "Ge 4s": {"electrons_per_atom": 1.9, "centre_eV": -5.65, "lower_mark_eV": -10.7, "upper_mark_eV": -0.6}, "Ge 4p": {"electrons_per_atom": 1.6, "centre_eV": null, "lower_mark_eV": null, "upper_mark_eV": -0.9}, "Cl 3p": {"electrons_per_atom": 5.4, "centre_eV": -2.58, "lower_mark_eV": -5.0, "upper_mark_eV": -1.1}}, "shares_within_0.3_eV_of_the_valence_band_top_percent": {"Cl 3p": 57, "Ge 4s": 21, "Sn 5s": 9, "Ge 4p": 9, "Sn 5p": 3, "the rest": 1}, "shares_within_0.3_eV_of_the_conduction_band_bottom_percent": {"Ge 4p": 49, "Sn 5p": 26, "Cl 3p": 11, "Ge 4s": 1, "the rest": 13}, "shares_of_the_highest_filled_state_percent": {"Cl 3p": 55, "Ge 4s": 20, "Sn 5s": 12, "Ge 4p": 9, "Sn 5p": 4, "the rest": 1}, "shares_of_the_lowest_empty_state_percent": {"Ge 4p": 53, "Sn 5p": 22, "Cl 3p": 9, "Ge 4s": 1, "the rest": 15}}, "ground_state": {"method": "r²SCAN+rVV10", "program": "our DFT code", "energy_above_hull_meV_per_atom": 80, "magnetic_order": "none"}, "notes_on_the_results": {"notes": ["Part of Sn 5p lies far down, among the s bands, which pull its lower mark down to −15.0 eV, and can pull its centre too, which comes out at −4.60 eV, so neither is given as a value.", "Part of Ge 4p lies far down, among the s bands, which pull its lower mark down to −15.1 eV, and can pull its centre too, which comes out at −4.63 eV, so neither is given as a value.", "The remaining notes are on the crystal's structure and ground state.", "The crystal's relaxation moved far from the starting structure."]}, "run_times": {"this_property": ["Our DFT code, r²SCAN+rVV10 single point with density of states (12 atoms, 60 k-points, 490-point k-mesh for the density of states): 2.3 min on 16 vCPUs (Intel Xeon)."]}}